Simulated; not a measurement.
{"subject": "SiGe with Mn on 1.56% of the Ge sites (3.7×10²⁰ cm⁻³)", "series": ["Dopants on 1.56% of the Ge sites of SiGe (3.7×10²⁰ cm⁻³)", "Mn on Ge in SiGe"], "host": {"name": "SiGe", "space_group": "F-43m", "conventional_vectors_ang": {"a": [5.547, 0.0, 0.0], "b": [0.0, 5.547, 0.0], "c": [0.0, 0.0, 5.547]}, "about": "Its lattice was relaxed beforehand in our DFT code, with r²SCAN. It's an ordered model of an alloy whose real crystals are usually disordered.", "conduction_edge_at": "0.83 of the way from Γ to X", "valence_edge_at": "Γ"}, "cell": {"about": "One neutral dopant in a periodic cell with the undoped lattice, so the dopants form an ordered array, all of them substitutional, with no pairs, clusters or compensating defects. It doesn't show whether so much can be dissolved, or how much of it would be active in a real sample. In particular, one neutral dopant can't form a negative DX centre by taking another's electron.", "formula": "Ge63Si64Mn", "nearest_dopants_apart_ang": 15.7, "vectors_ang": [[0.0, 11.094, 11.094], [11.094, 0.0, 11.094], [11.094, 11.094, 0.0]]}, "structure": {"method": "r²SCAN in VASP 6.6.1 (our patched build), on a k-mesh of 3×3×3, through Γ, with our own optimiser. PBEsol first relaxed 7 starts with no symmetry in a cell of 64 atoms: the dopant on its site, with its neighbours moved out or in, with a bond broken in either of two ways, and shaken. r²SCAN then relaxed the lowest few there, each with the symmetry that it nearly had, and the best once more with no symmetry and a bond stretched. The lowest, and up to three others that might be lower at this concentration, were then relaxed in this cell. A form with less symmetry is taken only if it's lower by about 0.03 eV. In r²SCAN, a dopant whose valence differs from the replaced atom's began with a moment, and unless one is given lost it, or was lower without it. A hybrid's own relaxation, which wasn't run, might trap a carrier that this leaves free.", "known_error": "The search can miss a lower form for a dopant with two or more spare electrons. ", "site": "Ge site, beside 4 Si", "point_group": "-43m", "keeps_the_site's_symmetry": true, "dopant's_move_ang": 0.0, "bonds_ang": ["Si 2.411", "Si 2.411", "Si 2.411", "Si 2.411"], "moment_bohr_magnetons": 3.01, "the_replaced_atom's_bonds_ang": ["Si 2.402", "Si 2.402", "Si 2.402", "Si 2.402"], "atoms_near_the_dopant_ang": ["Mn 0.000 0.000 0.000", "Si 1.392 -1.392 -1.392", "Si -1.392 1.392 -1.392", "Si -1.392 -1.392 1.392", "Si 1.392 1.392 1.392", "Ge 2.775 2.775 0.004", "Ge -2.775 -2.775 0.004", "Ge 2.775 0.004 2.775", "Ge -0.004 -2.775 2.775", "Ge -2.775 0.004 -2.775", "Ge -0.004 2.775 -2.775", "Ge 0.004 2.775 2.775", "Ge -2.775 -0.004 2.775", "Ge -2.775 2.775 -0.004", "Ge 0.004 -2.775 -2.775", "Ge 2.775 -0.004 -2.775", "Ge 2.775 -2.775 -0.004"]}, "lattice_strain": {"method": "r²SCAN in VASP 6.6.1 (our patched build): the doped cell's stress, less the undoped cell's and corrected for the plane waves' cutoff and the forces left on its atoms, over the host's stiffness. This is the strain that would free the cell, to first order, averaged over the dopant's orientations. It includes the free carriers' own effect. The bands below are at the undoped lattice, and the gap's further change is the undoped host's under this strain, in r²SCAN.", "known_error": "Against measured lattices, for 17 dopants in Si, Ge, diamond, GaAs, GaSb and two oxides, the median error in the strain over the dopants' density was 0.25 Å³, or 9%, with every sign right, which passed our check. In those oxides, Nb's in SrTiO₃ was 1% too large, and Sn's in In₂O₃ 37% too small. It has no layered host.", "mean_linear_strain_percent": 0.024, "linear_strain_over_the_dopants'_density_ang3": 0.65, "gap's_further_change_eV": 0.001}, "bands": {"method": "Each method is a self-consistent run in VASP 6.6.1 (our patched build) on the structure above, with a Gaussian smearing of 0.08 eV and no spin–orbit coupling. Our own script unfolds its orbitals by projecting them on the host's Bloch states. A doped cell's band edge is where most of the weight of the host's edge state has gone, so the dopant's own states may lie in the gap beyond it. Where the dopant splits degenerate states, an edge or valley is the mean of those that fold onto one k-point of the cell. Changes are from the same cell with no dopant, and an edge's own shift is against the mean potential at the cores of the host's atoms beyond the dopant's neighbours. A share on an atom is that of the weight within all the atoms' spheres. Carriers count as free where over half of their orbital (or 35%, if that gives a whole number of them) lies on the host's few states nearest the edge, or nearly all on its nearest dozen, and the edge itself holds some. Two filled orbitals that share one such state evenly count as one. The plane waves reach 430 eV, with the PAW files Ge_GW, Mn_pv and Si_GW. Levels are from the doped cell's valence edge, and their ranges are over the k-points that were run. The dopant's own are the states with over a quarter of their weight on it, within the energies that were looked at. For these levels, an edge that isn't well defined is taken as the undoped cell's, aligned by the potential at the cores, or, in a cell with no free carriers or partly filled band, as its lowest empty level, if that is higher.", "known_error": "Which of a dopant's carriers are bound, and its own levels, weren't checked against measurements, and one dopant in a cell can't be a mixture of charge states. Mo on 6.25% of In₂O₃'s In sites has no free electrons here in HSE06, though measured Mo-doped films have 2 to 5×10²⁰ cm⁻³. In our tests on F in ZnO and Al in Si, a cutoff of 620 eV with finer grids moved the meta-GGAs' change of gap, Fermi level and mass by at most 1%. For Al in 54 atoms of Si, a finer k-mesh moved HSE06's by 3%, 1% and under 1%. The array's shape matters. For 147 dopants in two shapes of cell, scaled to one concentration, r²SCAN's change of gap differed by a median of 0.012 eV (28% of it), and for one in ten by over 0.04 eV, or more than its own size. ", "r²SCAN, a meta-GGA": {"k_mesh": "3×3×3, through Γ", "spin": "It was started with a moment, and the array's moments are all parallel. An edge's level is the two spins' mean.", "outcome": "The dopant mixes so strongly with the host's valence band that its holes are neither clearly free nor clearly bound, so they are given no number, Fermi level or mass.", "moment_bohr_magnetons": {"cell": 3.01, "in_the_dopant's_sphere": 3.52, "in_its_neighbours'": -0.3}, "undoped_gap_eV": 0.773, "conduction_edge": {"shift_eV": 0.01, "weight_kept_percent": 89, "on_the_dopant_percent": 10.0, "split_in_the_minority_spin_between": [{"shift_eV": -0.035, "weight_percent": 86}, {"shift_eV": 0.392, "weight_percent": 8}], "minority_spin_over_majority_eV": -0.079}, "valence_edge": {"note": "It isn't well defined, since the dopant spreads its weight over levels that lie well apart.", "split_in_the_majority_spin_between": [{"shift_eV": -0.19, "weight_percent": 63}, {"shift_eV": 0.524, "weight_percent": 35}]}, "next_valleys": [{"band": "conduction", "at": "L", "from_the_edge_when_undoped_eV": 0.421, "change_eV": 0.019}], "impurity_bands_in_the_gap": [{"spin": "majority", "mean_eV": 0.32, "range_eV": [0.1, 0.52], "filled_percent": 4, "on_the_dopant_percent": 23, "on_its_neighbours_percent": 21, "can_hold_electrons": 2}], "dopant's_own_levels": [{"shell": "d", "lies": "in the valence band", "spin": "majority", "mean_eV": -0.05, "range_eV": [-0.06, -0.04], "filled_percent": 95, "on_the_dopant_percent": 30}, {"shell": "d", "lies": "in the conduction band", "spin": "minority", "mean_eV": 1.32, "range_eV": [0.73, 1.62], "filled_percent": 0, "on_the_dopant_percent": 43}], "energies_looked_at_eV": [-0.9, 2.5]}, "TASK, a meta-GGA made for band gaps": {"k_mesh": "3×3×3, through Γ", "spin": "It was started with a moment, and the array's moments are all parallel. An edge's level is the two spins' mean.", "outcome": "The dopant mixes so strongly with the host's valence band that its holes are neither clearly free nor clearly bound, so they are given no number, Fermi level or mass.", "moment_bohr_magnetons": {"cell": 3.08, "in_the_dopant's_sphere": 3.79, "in_its_neighbours'": -0.4}, "undoped_gap_eV": 1.106, "conduction_edge": {"shift_eV": 0.018, "weight_kept_percent": 93, "on_the_dopant_percent": 6.6, "minority_spin_over_majority_eV": -0.065}, "valence_edge": {"note": "It isn't well defined, since the dopant spreads its weight over levels that lie well apart.", "split_in_the_majority_spin_between": [{"shift_eV": -0.241, "weight_percent": 55}, {"shift_eV": 0.49, "weight_percent": 43}]}, "next_valleys": [{"band": "conduction", "at": "L", "from_the_edge_when_undoped_eV": 0.541, "change_eV": 0.011}], "impurity_bands_in_the_gap": [{"spin": "majority", "mean_eV": 0.28, "range_eV": [0.04, 0.49], "filled_percent": 5, "on_the_dopant_percent": 21, "on_its_neighbours_percent": 21, "can_hold_electrons": 2}], "dopant's_own_levels": [{"shell": "d", "lies": "in the valence band", "spin": "majority", "mean_eV": -0.11, "range_eV": [-0.11, -0.1], "filled_percent": 97, "on_the_dopant_percent": 26}, {"shell": "d", "lies": "in the conduction band", "spin": "minority", "mean_eV": 1.89, "range_eV": [1.36, 2.34], "filled_percent": 0, "on_the_dopant_percent": 40}], "energies_looked_at_eV": [-1.0, 2.9]}, "LAK, a meta-GGA made for gaps and bonding": {"k_mesh": "3×3×3, through Γ", "spin": "It was started with a moment, and the array's moments are all parallel. An edge's level is the two spins' mean.", "outcome": "The dopant mixes so strongly with the host's valence band that its holes are neither clearly free nor clearly bound, so they are given no number, Fermi level or mass.", "moment_bohr_magnetons": {"cell": 3.0, "in_the_dopant's_sphere": 3.58, "in_its_neighbours'": -0.34}, "undoped_gap_eV": 1.111, "conduction_edge": {"shift_eV": 0.005, "weight_kept_percent": 87, "on_the_dopant_percent": 12.0, "split_in_the_minority_spin_between": [{"shift_eV": -0.044, "weight_percent": 83}, {"shift_eV": 0.362, "weight_percent": 10}], "minority_spin_over_majority_eV": -0.085}, "valence_edge": {"note": "It isn't well defined, since the dopant spreads its weight over levels that lie well apart.", "split_in_the_majority_spin_between": [{"shift_eV": -0.177, "weight_percent": 66}, {"shift_eV": 0.576, "weight_percent": 32}]}, "next_valleys": [{"band": "conduction", "at": "L", "from_the_edge_when_undoped_eV": 0.451, "change_eV": 0.018}], "impurity_bands_in_the_gap": [{"spin": "majority", "mean_eV": 0.08, "range_eV": [-0.05, 0.58], "filled_percent": 91, "on_the_dopant_percent": 31, "on_its_neighbours_percent": 24, "can_hold_electrons": 1}, {"spin": "majority", "mean_eV": 0.39, "range_eV": [0.19, 0.58], "filled_percent": 5, "on_the_dopant_percent": 25, "on_its_neighbours_percent": 23, "can_hold_electrons": 2}], "dopant's_own_levels": [{"shell": "d", "lies": "in the gap", "spin": "majority", "mean_eV": 0.13, "range_eV": [0.05, 0.4], "filled_percent": 65, "on_the_dopant_percent": 29}, {"shell": "d", "lies": "in the conduction band", "spin": "minority", "mean_eV": 1.61, "range_eV": [1.07, 1.92], "filled_percent": 0, "on_the_dopant_percent": 46}], "energies_looked_at_eV": [-0.9, 2.8]}, "no_result": {"HSE06": "It wasn't run in this cell."}}, "run_times": ["PBEsol relaxation of a doped cell in VASP, 7 runs (64 atoms): 554 to 1,956 s each on 8 vCPUs (AMD EPYC, Intel Xeon).", "r²SCAN relaxation of a doped cell in VASP, 2 runs (64 atoms): 773 to 1,013 s each on 16 vCPUs (AMD EPYC).", "r²SCAN relaxation of a doped cell in VASP, 2 runs (64 to 128 atoms): 1,865 to 1,968 s each on 32 vCPUs (AMD EPYC).", "r²SCAN bands of the doped cell in VASP (128 atoms): 3,601 s on 32 vCPUs (AMD EPYC).", "r²SCAN bands of the undoped cell in VASP (128 atoms): 1,605 s on 32 vCPUs (Intel Xeon).", "TASK bands of the doped cell in VASP (128 atoms): 4,182 s on 32 vCPUs (AMD EPYC).", "TASK bands of the undoped cell in VASP (128 atoms): 1,565 s on 32 vCPUs (AMD EPYC).", "LAK bands of the doped cell in VASP (128 atoms): 3,460 s on 32 vCPUs (Intel Xeon).", "LAK bands of the undoped cell in VASP (128 atoms): 1,442 s on 32 vCPUs (AMD EPYC).", "r²SCAN stress of the doped cell in VASP (128 atoms): 3,610 s on 32 vCPUs (AMD EPYC).", "r²SCAN stress of the undoped cell in VASP (128 atoms): 1,525 s on 32 vCPUs (AMD EPYC)."]}